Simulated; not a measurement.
{"formula": "FePt3", "space_group": "Pm-3m", "property": "vacancy", "of": {"defect": "Fe vacancy", "charge": 0}, "method": {"name": "r²SCAN supercell, relaxed in a fixed cell", "program": "dft", "known_error": "In 25 pure metals the vacancy's energy was 0.3 eV from the measured one on average and up to 1.1 eV off; no alloy or metallic compound was checked, and of magnetic compounds only two oxides, whose O vacancies were 0.3 and 0.9 eV too high."}, "notes": ["It is in an antiferromagnetic supercell of 64 atoms that repeats every 11.0 Å.", "In the compound the chemical potential of Fe is at most its element's, and wherever it is lower, the vacancy costs less by as much.", "The values leave out spin–orbit coupling.", "The remaining notes are on the crystal's structure and ground state.", "A non-collinear magnetic order, of which none was calculated, may be lower.", "r²SCAN can give a metal moments that are too large, or that the real one lacks, and can choose the wrong order."], "caution": "The crystal's structure or ground state is in some doubt; see the notes after the results.", "structure": {"cell": {"a": 3.884}, "sites": [["Fe", "1a", 0, 0, 0], ["Pt", "3c", 0, 0.5, 0.5]], "relaxed_in": "r²SCAN", "starting_structure": "a measured one from the Crystallography Open Database"}, "values": {"formation_energy_with_its_atom_put_in_its_element_eV": 1.67, "the_same_with_no_atom_moved_eV": 1.71, "element_as": "ferromagnetic bcc Fe (space group Im-3m)", "change_of_net_moment_muB": 5.0}, "ground_state": {"method": "r²SCAN", "program": "dft", "energy_above_hull_meV_per_atom": 0, "magnetic_order": "antiferromagnetic"}, "notes_on_the_results": {"notes": ["Relaxing moves the nearest atoms: 12 Pt by 0.02 Å inwards on average.", "A learned potential (PET-OMat) gave DFT its first guess, and found no other low minimum by pushing the atoms around this vacancy.", "The remaining notes are on the crystal's structure and ground state.", "Learned potentials relaxed some other structures of this formula and put them higher, and DFT didn't calculate them, so one may still be lower.", "In its magnetic order, a distortion strains the crystal by up to 0.8%, which is averaged out in the structure that is given."]}, "run_times": {"this_property": ["The learned potential PET-OMat, relaxations of a supercell with a vacancy (63 atoms, 1 defect position): 36 s on 16 vCPUs (AMD EPYC).", "r²SCAN relaxation in a fixed cell, 2 runs (16 k-points, spin-polarised, 4 steps): 45 s (64 atoms) and 81 s (63 atoms) on 16 vCPUs (AMD EPYC).", "r²SCAN single point, 3 runs (spin-polarised): from 12 s (8 atoms, 1,152 k-points) to 2.4 min (63 atoms, 144 k-points) on 16 vCPUs, summing to 3.4 min.", "r²SCAN single point (8 atoms, 128 k-points, spin-polarised): 10 s on 4 vCPUs (AMD EPYC).", "Together these used 98 vCPU-minutes.", "Its runs, timed or not, include those on the perfect crystal, but not any shared ones behind its element's energy."]}}